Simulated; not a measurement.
{"formula": "BaNbVO6", "space_group": "P3", "property": "Seebeck coefficient against doping and temperature", "of": {"carriers": "holes"}, "method": {"name": "Boltzmann equation at a constant relaxation time, on HSE06's bands with spin–orbit coupling, as our own script fitted them to its levels and r²SCAN's", "program": "The DFT code and BoltzTraP2 26.3.1", "known_error": "In our only tests with gaps over 1 eV in r²SCAN, on three oxides and TiCoSb, whose gaps reach 2.2 eV, it fell short of all 14 measured coefficients, typically by a third."}, "notes": ["BoltzTraP2 interpolated the bands from 64 k-points that symmetry leaves distinct, and misses further points near the edges by about 2 meV.", "Each mass is that of one parabolic band with as many holes and the same conductivity or Seebeck coefficient.", "The values without an axis are for grains of all orientations side by side.", "While one sign of carrier conducts, the coefficient depends on how the relaxation time changes with energy, and not on its length. The second set of values has scattering in proportion to the density of states, which in doped crystals missed measurements by more, nearly always falling short, and sometimes had the wrong sign.", "Doping only moves the Fermi level in the static crystal's bands, which is crude at 10²¹ per cm³. Phonon drag and polarons are left out, and whether the crystal can be so doped or so heated isn't calculated.", "The remaining notes are on the crystal's structure and ground state.", "In our tests on thirteen oxides of pentavalent V, the gap in r²SCAN was from 13% narrower than the measured one to 30% wider, and more often wider."], "caution": "Some of these results are doubtful; see the notes after them.", "values": {"net_doping_per_cm3": [1e+18, 1e+19, 1e+20, 1e+21], "seebeck_coefficient_microvolt_per_K": {"300 K": [602, 406, 228, 129], "600 K": [769, 571, 377, 205], "900 K": [838, 640, 442, 251]}, "seebeck_coefficient_with_scattering_by_density_of_states_microvolt_per_K": {"300 K": [507, 310, 128, 7], "600 K": [639, 441, 246, 78], "900 K": [723, 524, 328, 142]}, "seebeck_coefficient_by_axis_microvolt_per_K": {"a": {"300 K": [602, 406, 227, 126], "600 K": [766, 568, 374, 202], "900 K": [835, 637, 440, 249]}, "c": {"300 K": [601, 405, 230, 138], "600 K": [777, 579, 385, 213], "900 K": [844, 646, 448, 257]}}, "conductivity_over_relaxation_time_1e18_per_ohm_m_s": {"300 K": [0.013, 0.13, 1.2, 9.3], "600 K": [0.008, 0.079, 0.78, 6.7], "900 K": [0.0054, 0.054, 0.53, 4.9]}, "conductivity_over_relaxation_time_by_axis_1e18_per_ohm_m_s": {"a": {"300 K": [0.014, 0.14, 1.3, 9.9], "600 K": [0.0085, 0.085, 0.83, 7.1], "900 K": [0.0057, 0.057, 0.56, 5.2]}, "c": {"300 K": [0.011, 0.11, 0.99, 8.1], "600 K": [0.0069, 0.069, 0.67, 5.9], "900 K": [0.0048, 0.048, 0.48, 4.5]}}, "fermi_level_below_the_valence_band_top_eV": {"300 K": [-0.11, -0.05, 0.02, 0.11], "600 K": [-0.31, -0.19, -0.07, 0.06], "900 K": [-0.55, -0.38, -0.2, -0.01]}, "conductivity_mass_in_electron_masses": {"300 K": [2.2, 2.2, 2.4, 3.0], "600 K": [3.5, 3.6, 3.6, 4.2], "900 K": [5.2, 5.2, 5.3, 5.7]}, "seebeck_mass_in_electron_masses": {"300 K": [2.3, 2.3, 2.6, 5.0], "600 K": [4.2, 4.2, 4.3, 5.0], "900 K": [4.8, 4.8, 4.8, 4.9]}, "highest_power_factor_over_relaxation_time_1e10_W_per_m_K2_s": {"300 K": 16, "600 K": 28, "900 K": 31}, "doping_at_that_power_factor_per_cm3": {"300 K": 1e+21, "600 K": 1e+21, "900 K": 1e+21}, "seebeck_coefficient_at_that_power_factor_microvolt_per_K": {"300 K": 129, "600 K": 205, "900 K": 251}, "gap_of_these_bands_eV": 4.2}, "structure": {"cell": {"a": 5.203, "c": 5.691}, "sites": [["Ba", "1a", 0, 0, 0], ["Nb", "1b", "1/3", "2/3", 0.4543], ["V", "1c", "2/3", "1/3", 0.5493], ["O", "3d", 0.3961, 0.0156, 0.3083], ["O", "3d", 0.4084, 0.397, 0.6957]], "relaxed_in": "r²SCAN", "starting_structure": "a calculated one from the Alexandria database"}, "ground_state": {"method": "r²SCAN", "program": "dft", "energy_above_hull_meV_per_atom": 58, "magnetic_order": "none"}, "notes_on_the_results": {"notes": ["The bands are r²SCAN's, corrected by a fit to HSE06's own levels at 44 k-points. Near the edges the fit misses a point that is left out of it by about 3 meV, on average.", "The bands have a gap of 4.20 eV, against a gap of 3.04 eV in r²SCAN with spin–orbit coupling.", "Within 0.3 eV of their top, the valence bands have maxima at Γ (one valley), at L (3 valleys, 0.12 eV lower), at a point near k = (0.67, −0.33, 0.18) (2 valleys, 0.16 eV lower), at Γ (one valley, 0.21 eV lower) and further off at other points. Here k is in the reciprocal axes of the conventional cell. Valleys with a barrier of under 15 meV between them count as one.", "The highest power factor is sought among the dopings of 10¹⁷ to 10²¹ per cm³ that give the coefficient the carriers' own sign, and leave the Fermi level within 0.5 eV of the gap. At 300, 600 and 900 K it is still rising at one of those limits."]}, "run_times": {"this_property": ["r²SCAN+SOC single point with band energies, 3 runs (9 atoms, 81 k-points): from 11 s (bands at 14 k-points) to 15 s (bands at 60 k-points) on 16 vCPUs (Intel Xeon), summing to 39 s.", "r²SCAN+SOC single point with band energies (9 atoms, 81 k-points, bands at 4 k-points): 16 s on 4 vCPUs (Intel Xeon).", "Gaussian-process model of a hybrid's correction to the bands, 3 runs: 1 to 2 s each on 4 vCPUs (AMD EPYC), summing to 5 s.", "HSE06+SOC single point with band energies, 2 runs (9 atoms, 4×4×4 k-mesh, light settings): 2.1 min (bands at 18 k-points) and 3.6 min (bands at 12 k-points) on 16 vCPUs.", "BoltzTraP2, band interpolation and Boltzmann transport (9 atoms, 18 bands, 64 irreducible k-points): 13 s on 4 vCPUs (AMD EPYC).", "BoltzTraP2, band interpolation and search for valleys (9 atoms, 18 bands, 64 irreducible k-points): 4 s on 4 vCPUs (AMD EPYC).", "Together these used 1.7 vCPU-hours."]}}